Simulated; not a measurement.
{"material": "GaN with Zn on 8.33% of the cation sites and Ta on 4.17% of the cation sites, stress-free", "wanted": "its permittivity, stiffness and piezoelectric constants", "series": ["GaN with 4 X on cation sites and 2 Ta on cation sites, in a cell of 48 formula units, stress-free: the element X changes", "GaN with 4 Zn on cation sites and 2 X on cation sites, in a cell of 48 formula units, stress-free: the element X changes", "GaN with 2n Zn on cation sites and n Ta on cation sites, in a cell of 48 formula units, stress-free: the number n changes"], "method": "Plane-wave PAW DFT in our DFT code, at 0 K, in a neutral periodic cell of 48 formula units, Ga42Zn4Ta2N48, with a smooth cutoff centred at 570 eV (510 in HSE06). Structures were searched with the learned potential PET-MAD, and relaxed on the forces of r²SCAN+rVV10. The cations are in one fixed quasi-random arrangement. The cell's a and c are relaxed, and it keeps its hexagonal shape. Values in r²SCAN, PBEsol, LDA and HSE06 are each relaxed again in that functional, on its own lattice. Gaps are between the last filled and the first empty level on four k-points that include Γ, after a search for lower electronic states. Optical permittivities and Born charges are by perturbation theory, on k-points that our DFT code refines. The ions' harmonic response, the stiffness and the Berry phases are by finite differences on a shifted 2×2×2 k-mesh, and in HSE06 on those four points.", "definitions": "Permittivities are relative and at fixed strain, stiffnesses are at fixed field, and piezoelectric constants are the proper ones. All are those of one domain, with no part from moving walls, hopping defects or a change of phase. Axis 3 is c, from a cation to the anion that it bonds along c, and the tensors are averaged about it. d33f = e33/C33 and e31f = e31 − e33·C13/C33 are a clamped film's, kt² = e33²/(e33² + ε₀·ε33·C33), and the sound speed is the longitudinal one at open circuit. The effective polar frequency is that at which one vibration with all the Born charges' strength would give the ions' part of the permittivity. The shifts are means along axis 3, for a field or a strain along it, and linearity is tested only there. Coordinations are Hoppe's effective ones.", "known_errors": ["Mean errors of r²SCAN+rVV10 against measurements at room temperature, with marks that were set beforehand: undoped wurtzites' stiffness, 5% on 15 values (mark 10%); undoped wurtzites' piezoelectric constants, 17% on 6 values (mark 20%); undoped wurtzites' static permittivity, 8% on 5 values (mark 15%); d33 in wurtzite alloys other than AlScN, 57% on 4 values (mark 30%), which misses; their gain in d33, 37% on 6 changes with doping (mark 50%); wurtzites' optical permittivity, 12% on 11 values (mark 10%) and 37% on 5 changes with doping (mark 50%), which misses.", "For GaN alone, the sizes were off by these amounts: static permittivity +0 to +1% (2 values); stiffness −2 to +5% (5 values); optical permittivity +1% (1 value).", "Most alloys' measured values are films' or resonators', and laboratories differ by up to about half, so that error may not all be the method's. Strained films, GaN's piezoelectric constants and hosts other than AlN, GaN and ZnO weren't checked against measurements.", "Against denser k-meshes, in three alloys, the semilocal permittivities, stiffnesses and e33 moved by 0.2% at most, and the shears' e by under 2%.", "In 8 polar cells VASP, along our DFT code's patterns of shifts, differed on average by 12.6% in the ions' part of ε33, 1.2% in e33 and 0.3% in C33.", "In 12 nitride alloys, the standard deviation between two or three quasi-random arrangements was 0 to 8% in e33, 1 to 12% in d33f and 0 to 5% in ε33."], "phases": {"wurtzite": {"static_permittivity_33": {"r²SCAN+rVV10": 11.17, "r²SCAN": 11.27, "PBEsol": 11.9, "LDA": 11.41, "HSE06": 10.91}, "static_permittivity_11": {"r²SCAN+rVV10": 10.06, "r²SCAN": 10.14, "PBEsol": 10.69, "LDA": 10.29, "HSE06": 9.77}, "optical_permittivity_33": {"r²SCAN+rVV10": 5.77, "r²SCAN": 5.76, "PBEsol": 6.31, "LDA": 6.12, "HSE06": 5.39}, "optical_permittivity_11": {"r²SCAN+rVV10": 5.6, "r²SCAN": 5.58, "PBEsol": 6.11, "LDA": 5.93, "HSE06": 5.24}, "e33_C_per_m2": {"r²SCAN+rVV10": 0.86, "r²SCAN": 0.79, "PBEsol": 0.82, "LDA": 0.89, "HSE06": 0.83}, "e31_C_per_m2": {"r²SCAN+rVV10": -0.42, "r²SCAN": -0.38, "PBEsol": -0.41, "LDA": -0.45, "HSE06": -0.39}, "e15_C_per_m2": {"r²SCAN+rVV10": -0.29, "r²SCAN": -0.26, "PBEsol": -0.27, "LDA": -0.3, "HSE06": -0.27}, "d33_pm_per_V": {"r²SCAN+rVV10": 3.2, "r²SCAN": 2.9, "PBEsol": 3.3, "LDA": 3.3, "HSE06": 3.1}, "d31_pm_per_V": {"r²SCAN+rVV10": -1.6, "r²SCAN": -1.4, "PBEsol": -1.6, "LDA": -1.7, "HSE06": -1.5}, "d15_pm_per_V": {"r²SCAN+rVV10": -3.2, "r²SCAN": -2.9, "PBEsol": -3.2, "LDA": -3.4, "HSE06": -2.9}, "d33f_pm_per_V": {"r²SCAN+rVV10": 2.32, "r²SCAN": 2.16, "PBEsol": 2.35, "LDA": 2.39, "HSE06": 2.25}, "e31f_C_per_m2": {"r²SCAN+rVV10": -0.66, "r²SCAN": -0.6, "PBEsol": -0.64, "LDA": -0.7, "HSE06": -0.62}, "thickness_coupling_kt2_percent": {"r²SCAN+rVV10": 2.0, "r²SCAN": 1.7, "PBEsol": 1.8, "LDA": 2.1, "HSE06": 1.9}, "C33_GPa": {"r²SCAN+rVV10": 370, "r²SCAN": 366, "PBEsol": 350, "LDA": 374, "HSE06": 366}, "C11_GPa": {"r²SCAN+rVV10": 341, "r²SCAN": 338, "PBEsol": 322, "LDA": 343, "HSE06": 343}, "C12_GPa": {"r²SCAN+rVV10": 135, "r²SCAN": 130, "PBEsol": 127, "LDA": 137, "HSE06": 131}, "C13_GPa": {"r²SCAN+rVV10": 104, "r²SCAN": 100, "PBEsol": 98, "LDA": 107, "HSE06": 101}, "C44_GPa": {"r²SCAN+rVV10": 89, "r²SCAN": 90, "PBEsol": 84, "LDA": 88, "HSE06": 93}, "sound_speed_along_c_km_per_s": {"r²SCAN+rVV10": 7.7, "r²SCAN": 7.67, "PBEsol": 7.5, "LDA": 7.66, "HSE06": 7.68}, "gap_eV": {"r²SCAN+rVV10": 2.07, "r²SCAN": 2.07, "PBEsol": 1.62, "LDA": 1.83, "HSE06": 2.96}, "lattice_constants_A": {"r²SCAN+rVV10": [3.195, 5.192], "r²SCAN": [3.202, 5.203], "PBEsol": [3.199, 5.202], "LDA": [3.169, 5.156], "HSE06": [3.204, 5.197]}, "what_explains_them_in_r²SCAN+rVV10": {"c_over_a": 1.625, "mean_u": 0.377, "least_and_most_buckling_of_a_column_A": [0.59, 0.66], "volume_per_cation_site_A3": 22.94, "density_g_per_cm3": 6.369, "by_element": {"Ga": {"coordination": 4.0, "bond_A": 1.945, "bader_charge_e": 1.67, "born_charge_11_33_e": [2.67, 2.8], "shift_against_N_pm_per_MV_per_cm": 0.24, "shift_against_N_pm_per_percent_of_strain": 0.85}, "Zn": {"coordination": 4.0, "bond_A": 2.019, "bader_charge_e": 1.12, "born_charge_11_33_e": [1.9, 1.99], "shift_against_N_pm_per_MV_per_cm": 0.27, "shift_against_N_pm_per_percent_of_strain": 1.08}, "Ta": {"coordination": 3.9, "bond_A": 1.943, "bader_charge_e": 2.5, "born_charge_11_33_e": [3.61, 4.16], "shift_against_N_pm_per_MV_per_cm": 0.21, "shift_against_N_pm_per_percent_of_strain": 1.65}, "N": {"coordination": 4.0, "bond_A": 1.951, "bader_charge_e": -1.66, "born_charge_11_33_e": [-2.65, -2.79]}}, "largest_shear_stress_that_the_held_shape_leaves_GPa": 0.3, "effective_polar_frequency_11_33_per_cm": [539, 516], "ions'_part_of_the_permittivity_33": {"linear": 5.4, "between fields of ±1 MV/cm": 5.4}, "with_the_ions_clamped": {"e33_C_per_m2": -0.91, "C33_GPa": 450}, "ions'_part_of_e33_C_per_m2": {"linear": 1.76, "between strains of ±0.5%": 1.76}}}}, "changes": {"from": "GaN, stress-free", "the wurtzite phase's static permittivity along c": {"r²SCAN+rVV10": 0.63, "r²SCAN": 0.64, "PBEsol": 0.71, "LDA": 0.71, "HSE06": 0.63, "methods_agree_on_the_sign": "yes"}, "the wurtzite phase's e33, in C/m²": {"r²SCAN+rVV10": 0.07, "r²SCAN": 0.06, "PBEsol": 0.07, "LDA": 0.08, "HSE06": 0.06, "methods_agree_on_the_sign": "yes"}, "the wurtzite phase's d33 with its plane clamped, in pm/V": {"r²SCAN+rVV10": 0.36, "r²SCAN": 0.34, "PBEsol": 0.39, "LDA": 0.41, "HSE06": 0.33, "methods_agree_on_the_sign": "yes"}, "the wurtzite phase's thickness coupling kt², in %": {"r²SCAN+rVV10": 0.4, "r²SCAN": 0.3, "PBEsol": 0.3, "LDA": 0.4, "HSE06": 0.3, "methods_agree_on_the_sign": "yes"}, "the wurtzite phase's C33, in GPa": {"r²SCAN+rVV10": -34, "r²SCAN": -33, "PBEsol": -32, "LDA": -35, "HSE06": -35, "methods_agree_on_the_sign": "yes"}}, "r²SCAN+rVV10_structure_of_the_wurtzite_phase": {"cell_A": [[9.584, 0.0, 0.0], [0.0, 11.067, 0.0], [0.0, 0.0, 10.384]], "fractional_positions": {"Ga": "0.9999 0.0020 0.0004; 0.1663 0.2489 0.0002; 0.9991 0.1679 0.2501; 0.1633 0.4153 0.2523; 0.0015 0.0013 0.4990; 0.1675 0.2505 0.4979; 0.9996 0.1674 0.7491; 0.1628 0.4125 0.7512; 0.9997 0.4985 0.0016; 0.1621 0.7527 0.0026; 0.0062 0.6629 0.2514; 0.1671 0.9185 0.2524; 0.9992 0.4966 0.5004; 0.1650 0.7528 0.4936; 0.9959 0.6632 0.7497; 0.1660 0.9226 0.7513; 0.3327 0.0018 0.9996; 0.4999 0.2496 0.0000; 0.3322 0.1680 0.2519; 0.4968 0.4116 0.2536; 0.4987 0.2487 0.4996; 0.3345 0.1664 0.7487; 0.3332 0.4933 0.0041; 0.5021 0.7530 0.9973; 0.3279 0.6637 0.2538; 0.4986 0.9238 0.2531; 0.4974 0.7552 0.4955; 0.5006 0.9236 0.7502; 0.6673 0.0019 0.0002; 0.8329 0.2489 0.0006; 0.6680 0.1679 0.2505; 0.6669 0.0013 0.4996; 0.8334 0.2502 0.4993; 0.6651 0.1678 0.7486; 0.8323 0.4154 0.7488; 0.6656 0.4962 0.9952; 0.8359 0.7518 0.9946; 0.8351 0.9232 0.2518; 0.6673 0.4919 0.5043; 0.8383 0.7528 0.5010; 0.6728 0.6642 0.7495; 0.8341 0.9189 0.7498", "Zn": "0.3324 0.0024 0.5007; 0.5029 0.4120 0.7512; 0.3329 0.4962 0.4956; 0.8392 0.4120 0.2535", "Ta": "0.3331 0.6665 0.7467; 0.6677 0.6662 0.2478", "N": "0.0011 0.9996 0.1875; 0.1658 0.2496 0.1871; 0.9992 0.1660 0.4382; 0.1598 0.4146 0.4372; 0.9997 0.0003 0.6882; 0.1665 0.2491 0.6879; 0.0001 0.1665 0.9370; 0.1660 0.4160 0.9389; 0.0049 0.5034 0.1855; 0.1679 0.7512 0.1883; 0.9992 0.6653 0.4390; 0.1603 0.9152 0.4368; 0.0002 0.4994 0.6902; 0.1639 0.7506 0.6887; 0.0004 0.6667 0.9374; 0.1657 0.9164 0.9396; 0.3329 0.0003 0.1875; 0.5004 0.2482 0.1879; 0.3326 0.1724 0.4356; 0.5063 0.4141 0.4374; 0.3327 0.9985 0.6956; 0.4995 0.2438 0.6857; 0.3330 0.1670 0.9387; 0.4990 0.4161 0.9455; 0.3327 0.4996 0.1910; 0.4986 0.7502 0.1876; 0.3334 0.6728 0.4394; 0.5072 0.9160 0.4365; 0.3253 0.5045 0.6957; 0.5039 0.7503 0.6874; 0.3328 0.6664 0.9373; 0.5006 0.9168 0.9392; 0.6668 0.9988 0.1875; 0.8330 0.2439 0.1853; 0.6679 0.1656 0.4379; 0.8333 0.4162 0.4451; 0.6683 0.9991 0.6884; 0.8331 0.2490 0.6889; 0.6661 0.1662 0.9371; 0.8334 0.4163 0.9383; 0.6604 0.5045 0.1864; 0.8357 0.7507 0.1872; 0.6678 0.6657 0.4356; 0.8337 0.9166 0.4385; 0.6714 0.5035 0.6889; 0.8346 0.7518 0.6883; 0.6673 0.6672 0.9397; 0.8337 0.9173 0.9384"}}, "run_times": ["one phase's search with PET-MAD, and its r²SCAN+rVV10 relaxations in our DFT code, 2 runs (96 atoms): 137 to 178 s each on 8 vCPUs (AMD EPYC, Intel Xeon).", "r²SCAN+rVV10 relaxations and responses to fields and strains, for 1 phase, in our DFT code (96 atoms): 5,694 s on 16 vCPUs (Intel Xeon).", "the phases relaxed again in r²SCAN, in our DFT code, with steps from PET-MAD (96 atoms): 62 s on 8 vCPUs (AMD EPYC).", "r²SCAN relaxations and responses to fields and strains, for 1 phase, in our DFT code (96 atoms): 4,899 s on 16 vCPUs (AMD EPYC 9755).", "the phases relaxed again in PBEsol, in our DFT code, with steps from PET-MAD (96 atoms): 62 s on 8 vCPUs (Intel Xeon).", "PBEsol relaxations and responses to fields and strains, for 1 phase, in our DFT code (96 atoms): 6,423 s on 16 vCPUs (Intel Xeon).", "the phases relaxed again in LDA, in our DFT code, with steps from PET-MAD (96 atoms): 60 s on 8 vCPUs (Intel Xeon).", "LDA relaxations and responses to fields and strains, for 1 phase, in our DFT code (96 atoms): 1,233 s on 16 vCPUs (AMD EPYC).", "HSE06 relaxations and responses to fields and strains, for 1 phase, in our DFT code (96 atoms): 7,899 s on 16 vCPUs (AMD EPYC)."]}